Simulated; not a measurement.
{"formula": "PtBr2Cl6", "space_group": "C2/c", "property": "electric field gradients and quadrupole couplings", "method": {"name": "r²SCAN+rVV10", "program": "dft", "known_error": "In our tests on 74 crystals, 83 quadrupole couplings of various elements lay typically 10% from the measured ones, and within 25% four times in five, though small ones can be far off."}, "notes": ["The gradients are for atoms at rest. Vzz is the tensor's principal value of largest size. A coupling is the size of eQVzz/h, for the isotope's tabulated quadrupole moment Q (Stone, IAEA, INDC(NDS)-0833, 2021). A site's number counts its element's sites in the structure's order.", "Spin–orbit coupling is left out, which can move the gradients at and beside Pt. In our tests it moved some heavy elements' by next to nothing, and Bi's in Bi₂Se₃ by over half."], "caution": "The crystal's structure or ground state is in some doubt; see the notes after the results.", "values": {"sites": {"Pt": {"Vzz_1e21_V_per_m2": null}, "Br": {"Vzz_1e21_V_per_m2": 130, "asymmetry": 0.03, "isotope": "79Br", "quadrupole_coupling_size_MHz": 970, "highest_NQR_line_MHz": 485}, "Cl1": {"Vzz_1e21_V_per_m2": -26.4, "asymmetry": 0.6, "Vzz_axis": "at 90° to its shortest bond (to Pt)", "isotope": "35Cl", "quadrupole_coupling_size_MHz": 52.1, "highest_NQR_line_MHz": 27.6}, "Cl2": {"Vzz_1e21_V_per_m2": 37.2, "asymmetry": 0.06, "Vzz_axis": "towards a neighbouring Pt", "isotope": "35Cl", "quadrupole_coupling_size_MHz": 73.5, "highest_NQR_line_MHz": 36.8}, "Cl3": {"Vzz_1e21_V_per_m2": -25.6, "asymmetry": 0.26, "Vzz_axis": "at 90° to its shortest bond (to Br)", "isotope": "35Cl", "quadrupole_coupling_size_MHz": 50.6, "highest_NQR_line_MHz": 25.6}}}, "structure": {"cell": {"a": 12.524, "b": 11.74, "c": 6.531, "beta": 97.55}, "sites": [["Pt", "4e", 0, 0.07, 0.25], ["Br", "8f", 0.1398, 0.4992, 0.6626], ["Cl", "8f", 0.1012, 0.0697, 0.9681], ["Cl", "8f", 0.1087, 0.2067, 0.4164], ["Cl", "8f", 0.137, 0.3528, 0.9065]], "relaxed_in": "r²SCAN+rVV10", "starting_structure": "a calculated one from the Alexandria database"}, "ground_state": {"method": "r²SCAN+rVV10", "program": "dft", "energy_above_hull_meV_per_atom": 52, "magnetic_order": "none"}, "notes_on_the_results": {"notes": ["In 10²¹ V/m², Vzz comes out as +11.0 (asymmetry 0.39) at Pt. That isn't given as a value, since it's what is left of large parts that cancel, on which our codes have disagreed.", "By Löwdin's projections, Cl1's p orbital along the axis of Vzz holds 1.99 electrons, and the two across it 1.61 each on average; Cl2's p orbital along the axis of Vzz holds 1.37 electrons, and the two across it 1.98 each on average; Cl3's p orbital along the axis of Vzz holds 1.98 electrons, and the two across it 1.55 each on average. These counts move charge from anions to cations, so they compare only between sites with like neighbours, and to about 0.03 electron. In our tests such counts followed large changes of a gradient, but not always those of about 10%.", "The remaining notes are on the crystal's structure and ground state.", "Started from a learned potential's guess instead, DFT relaxes the crystal into another form, with space group C2/c and 27.48 Å³ per atom, which is 6 meV per atom lower, and which the energy above the hull doesn't count.", "In our tests on compounds of Rh, Ir, Pd, Pt or Au with oxygen or a halogen, so narrow a gap in r²SCAN+rVV10 was typically 45 to 65% narrower than HSE06's, which may itself be too wide."]}, "run_times": {"this_property": ["r²SCAN+rVV10 single point with electric field gradients (18 atoms, 90 k-points): 18 s on 16 vCPUs (Intel Xeon).", "r²SCAN+rVV10 single point (18 atoms, 90 k-points): 9 s on 16 vCPUs (AMD EPYC).", "Together these used 7.2 vCPU-minutes."]}}